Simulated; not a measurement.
{"formula": "ThPtIn", "space_group": "P-62m", "property": "surface energy and work function", "of": {"face": "(0 0 0 1)", "terminations": ["Th3Pt, with Pt2In3 at 2.10 Å beneath it as cut", "Pt2In3, with Th3Pt at 2.10 Å beneath it as cut"]}, "method": {"name": "r²SCAN on a slab", "program": "dft", "known_error": "In our r²SCAN tests, work functions were 0.2 eV too low on average and up to 0.7 (37 faces of 16 crystals), and five elements' mean surface energies within 21% of measurement; compounds' are untested."}, "notes": ["The surface stress is rough: in our test on one face of a metal, it went from 0.8 to 1.9 N/m with the mesh and the thickness.", "The cut breaks 18.0 Th–In (3.32 to 3.45 Å), 12.0 Th–Pt (3.10 Å) and 6.0 Pt–In (2.81 Å) bonds per nm², for the two new faces together.", "The slab's two sides differ, so its energy and stress are their means, and any pair of numbers is in the order of the terminations.", "The slab is bare and stoichiometric. A learned potential (PET-OMat) chose its cut and starting positions, from which r²SCAN relaxed it, with its middle held. A reconstruction may have been missed, and no other thickness was tried.", "The values leave out spin–orbit coupling."], "values": {"mean_surface_energy_J_per_m2": 1.59, "work_function_eV": [3.27, 4.4], "mean_tensile_surface_stress_averaged_over_directions_N_per_m": 1.7, "outer_atoms_move_out_from_slab_middle_A": [{"Th": -0.07, "Pt": -0.08}, {"Pt": -0.29, "In": 0.16}]}, "structure": {"cell": {"a": 7.599, "c": 4.191}, "sites": [["Th", "3f", 0.4133, 0, 0], ["Pt", "1a", 0, 0, 0], ["Pt", "2d", "1/3", "2/3", 0.5], ["In", "3g", 0.753, 0, 0.5]], "relaxed_in": "r²SCAN", "starting_structure": "a calculated one from the Open Quantum Materials Database", "slab": {"atoms": 27, "thickness_A": 12.6, "surface_cell": {"a": 7.6, "b": 7.6, "gamma": 120.0}}}, "ground_state": {"method": "r²SCAN", "program": "dft", "energy_above_hull_meV_per_atom": 0, "magnetic_order": "none"}, "run_times": {"this_property": ["The learned potential PET-OMat, first guess at the structure, which DFT may not use (9 atoms): 8 s on 4 vCPUs (AMD EPYC).", "The learned potential PET-OMat, screening and relaxations of candidate slabs, 3 runs (at most 112 atoms): from 17 s (1 face) to 3.1 min (11 faces) on 16 vCPUs (AMD EPYC), summing to 4.1 min.", "r²SCAN relaxation in a fixed cell, 4 runs (cell with vacuum): from 3.9 min (18 atoms, 45 k-points, 5 steps) to 13 min (36 atoms, 25 k-points, 5 steps) on 16 vCPUs, summing to 26 min.", "r²SCAN single point, 4 runs (cell with vacuum): from 77 s (27 atoms, 64 k-points) to 3.5 min (36 atoms, 49 k-points) on 16 vCPUs, summing to 8.2 min.", "r²SCAN single point, 3 runs (9 atoms): from 69 s (1,024 k-points) to 3.7 min (1,040 k-points) on 4 vCPUs, summing to 6.7 min.", "Together these used 11 vCPU-hours.", "These runs were for 4 cuts of its faces together."]}}